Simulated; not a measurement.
{"formula": "La6GeP2Te3", "space_group": "C2/m", "property": "optical response and colour of a metal", "method": {"name": "r²SCAN+rVV10", "program": "dft", "known_error": "In our tests on 21 metals, its reflectance near 633 nm missed the measured one by 4 percentage points in the median, but by 19 to 28 in copper, TiN and AuAl₂, and in an earlier test by 38 in VN."}, "notes": ["The spectrum is that of independent particles, without local fields or spin–orbit coupling. The free electrons' damping isn't calculated, but taken as 0.1 eV. The transitions between bands are smeared by 0.1 eV, and their lifetimes, which would smooth peaks and dips, are left out.", "A reflectance is a flat surface's at normal incidence, and the colour is that of its mirror reflection in daylight. They and ε are means over polarisations. The film is free-standing and has that mean ε, and the sunlight is AM1.5G. The sphere is far smaller than the wavelength, and a value for a range is a mean over photon energy. The dip is the lowest clear local minimum from 390 to 750 nm, and its place is only rough.", "r²SCAN+rVV10 misplaces the f levels of La, so the transitions from or to them are unreliable.", "The lowest plasmon is taken as the first energy at which ε₁ rises through zero with an ε₂ under 2, or under 5 if that zero is sharp. The strongest peak of energy loss can lie far higher. Over 8 eV ε₁ often grazes zero, so the plasmon can be many eV wide, and another zero could have counted. Its energy hasn't been tested against measurement."], "structure": {"cell": {"a": 19.544, "b": 4.402, "c": 8.998, "beta": 105.1}, "sites": [["La", "4i", 0.1611, 0, 0.1015], ["La", "4i", 0.1737, 0, 0.5657], ["La", "4i", 0.4931, 0, 0.7634], ["Ge", "2a", 0, 0, 0], ["P", "4i", 0.3321, 0, 0.6646], ["Te", "2c", 0, 0, 0.5], ["Te", "4i", 0.3334, 0, 0.1677]], "relaxed_in": "r²SCAN+rVV10", "starting_structure": "a calculated one from the Alexandria database"}, "values": {"unscreened_plasma_energy_of_free_electrons_eV": 3.19, "least_unscreened_plasma_energy_over_polarisations_eV": 2.73, "polarisation_of_plasmon_and_onset": "in the direction in which the crystal conducts best", "lowest_plasmon_eV": 14.31, "interband_onset_eV": null, "reflectance_percent": {"450 nm": 32, "550 nm": 28, "633 nm": 23, "650 nm": 23}, "permittivity_at_633_nm": {"ε1": 6.4, "ε2": 3.9}, "dip_in_reflectance": {"wavelength_nm": 670, "reflectance_percent": 23}, "interband_ε2": {"0.5 eV": 2.9, "0.75 eV": 2.2, "1 eV": 3.7, "1.25 eV": 5.0, "1.5 eV": 5.6, "2 eV": 3.7, "3 eV": 7.6, "5 eV": 8.6}, "colour_CIELAB": {"L*": 60, "a*": -4, "b*": -7, "C*": 8}, "sunlight_absorbed_by_an_opaque_piece_percent": 68, "daylight_through_a_10_nm_film_percent": 57, "width_of_hyperbolic_range_eV": 0.0, "absorption_of_a_small_sphere_in_water_um2_per_um3": {"400 to 700 nm": 10, "700 to 1350 nm": 9.8}, "mean_interband_ε2_from_800_to_2500_nm": 3.9}, "ground_state": {"method": "r²SCAN+rVV10", "program": "dft", "energy_above_hull_meV_per_atom": 2, "magnetic_order": "none"}, "notes_on_the_results": {"notes": ["The free electrons' plasma energy is 3.19 eV (3.5 along b, 3.3 at 44° from a and 2.7 at 29° from c). The plasmon is given for light polarised in the direction in which the crystal conducts best. That polarisation's ε₁ first rises through zero at 1.02 eV, but with an ε₂ of 4.2 that is too damped to count as a plasmon. With such a loss a zero counts only if its width is under a fifth of its energy, and this one's width is 0.37 eV. The lowest zero that is sharp, or has little loss, is the plasmon at 14.31 eV.", "Up to 8 eV, the mean ε₂ of the transitions between bands has local peaks of 5.6 at 1.4 eV and 10 at 4.2 eV. For light polarised in the direction in which the crystal conducts best, the ε₂ of the transitions between bands is already over 1 at 0.3 eV, the lowest energy that is looked at, so no onset is given. A clear window, in which it stays under 1 just above the plasmon, is looked for only where the plasmon lies under 5 eV.", "At 633 nm, depending on the polarisation, the reflectance runs from 21 to 26%, a contrast of 5 points.", "Between 0.5 and 5 eV, a small sphere of it in water absorbs with its most prominent peak at 0.92 eV, where its cross-section for each volume is 20 μm² per μm³ and ε is −3.4 + 3.2i for the polarisation that absorbs most. By 5 eV that cross-section has risen further, to 45. The sphere's plasmon needs ε₁ near −3.5 and a small ε₂.", "From 0.72 eV to 1.02 eV, ε₁ is negative for one polarisation and positive for another, and that is the widest of several such stretches. But to count as hyperbolic it has to be larger in size than ε₂ in both, and no such range is 0.05 eV wide. Within that stretch it comes nearest at 0.80 eV, where ε is −8.3 + 4.0i at 46° from a and 3.9 + 6.3i at 31° from c."]}, "run_times": {"this_property": ["r²SCAN+rVV10 single point with independent-particle optics (12 atoms, 160 k-points, 80-point k-mesh for the optics, 243 bands, k·p interpolation between the k-points): 93 s on 16 vCPUs (AMD EPYC)."]}}